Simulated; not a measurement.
{"formula": "SrCN2", "space_group": "R-3m", "property": "a U for most anions' p and metals' d shells, and the gap", "method": {"name": "ACBN0, starting from the crystal as relaxed in r²SCAN", "program": "Octopus 16.4; Quantum ESPRESSO 7.5", "run_in": "PBEsol+U by ACBN0", "as_run": ["Octopus calculated a U, less its J, for each shell below, from its own orbitals and occupations by ACBN0, self-consistently in PBEsol, without spin or spin–orbit coupling and with no atom moved."], "by_quantity": ["band gap: PBEsol with ACBN0's U's"], "in_general": "ACBN0 gives most anions' p shells and most metals' filled or filling d shells a U, from their Hartree–Fock energy, self-consistently in PBEsol without spin–orbit coupling. Its orbitals aren't orthogonalised, which can change gaps by 1 eV. A magnet starts from its ground state's order, and its orbitals' states aren't searched. On 67 crystals, four magnetic, our tests missed measured gaps by 0.5 eV on average, and by up to 2.4. Octopus calculates the U's and the bands, and Quantum ESPRESSO checks the gap with the same U's. Our own scripts read the gaps from them."}, "notes": ["Octopus calculated a U, less its J, for each shell below, from its own orbitals and occupations by ACBN0, self-consistently in PBEsol, without spin or spin–orbit coupling and with no atom moved.", "The band edges were sought on the k-mesh, and at the ground state's own edges and nearest valleys."], "values": {"band_gap_by_ACBN0_in_eV": 4.44, "mean_U_of_the_most_electronegative_anion's_p_shell_by_ACBN0_in_eV": 4.9}, "structure": {"cell": {"a": 3.973, "c": 15.095}, "sites": [["Sr", "3a", 0, 0, 0], ["C", "3b", 0, 0, 0.5], ["N", "6c", 0, 0, 0.4185]], "relaxed_in": "r²SCAN", "starting_structure": "a measured one from the Crystallography Open Database"}, "notes_on_the_results": {"notes": ["Hubbard U: C 2p 3.71 and N 2p 4.94 eV. No other shell gets one. A state counts towards a U by its share on that shell, so the U is smaller, often by half, where the shell's band mixes with another.", "Band gap: those U's give 4.44 eV (Quantum ESPRESSO, which checks it, gives 4.47 eV). It is indirect, and the least direct one is 5.41 eV. In plain PBEsol, on the same structure, the gap is 3.15 eV."]}, "run_times": {"this_calculation": ["Octopus, PBEsol ACBN0 self-consistent DFT+U ground state with a second run without U (4 atoms, 4×4×4 k-mesh, 24×34×24 real-space grid): 2.2 min on 16 vCPUs (AMD EPYC)."]}}